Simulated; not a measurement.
{"formula": "NbAs", "space_group": "I4_1md", "property": "dilute substitutional solute", "of": {"solute": "V"}, "method": {"name": "r²SCAN supercell, relaxed in a fixed cell and corrected for its strain", "program": "our DFT code", "known_error": "In pure non-magnetic metals, plain r²SCAN missed 22 measured heats of solution by 0.13 eV on average and up to 0.5, 32 changes of volume by 0.6 Å³ and up to 3.8, with transition metals' the worst, and 18 bindings with a vacancy by 0.07 eV and up to 0.2, and all three heats at saturation were 0.3 to 0.7 eV too high; no compound was checked."}, "notes": ["One atom of V took the place of one of Nb or As in a supercell of 48 atoms that repeats every 9.8 Å, and the atoms were relaxed in the fixed cell. Each of two unlike sites was calculated.", "No site between the atoms was calculated. Each relaxation kept its starting symmetry, so a lower form with less would have been missed. Zero-point motion and the entropy of vibrations are left out."], "caution": "Some of these results are doubtful; see the notes after them.", "structure": {"cell": {"a": 3.458, "c": 11.763}, "sites": [["Nb", "4a", 0, 0, 0], ["As", "4a", 0, 0, 0.4178]], "relaxed_in": "r²SCAN", "starting_structure": "a measured one from the Crystallography Open Database"}, "values": {"replaces": "Nb", "heat_of_solution_from_its_element_eV": -0.59, "chemical_potential_of_the_replaced_atom_for_that_heat_from_its_element_eV": -1.35, "heat_of_solution_at_saturation_eV": 0.48, "change_of_volume_Å3_per_solute_atom": -4.6}, "ground_state": {"method": "r²SCAN", "program": "our DFT code", "energy_above_hull_meV_per_atom": 0, "magnetic_order": "none"}, "notes_on_the_results": {"notes": ["Its heat of solution on Nb is −0.59 eV, counted from bcc V (space group Im-3m), so dissolving it gives off heat. That is for the growth of the host that favours the solute most, with a chemical potential, counted from the element at 0 K, of −1.35 eV for Nb, in equilibrium with solid NbAs₂ from the Materials Project. It would be 3.57 eV on As, in the growth that favours each. So those differences aren't site preferences. In a growth in which the host is poorest in Nb, the V prefers the site of Nb to that of As by 5.18 eV. In a growth in which the host is poorest in As, the V prefers the site of Nb to that of As by 3.16 eV. At saturation the heat on Nb is 0.48 eV, with chemical potentials, counted from the elements at 0 K, of −1.08 eV for V and −1.35 eV for Nb, in equilibrium with solid VAs from the Materials Project. The higher that is, the less dissolves.", "Relaxing moves the nearest atoms: 6 As by 0.06 Å inwards on average. By the cell's stress and the host's bulk modulus, each atom of V would shrink the crystal by 4.6 Å³, or 26% of a mean atom's volume. The V has next to no moment.", "Only the neutral solute was calculated. The host's bands only touch or overlap slightly, so the real crystal may have a gap, and a charged solute may then cost less.", "The remaining notes are on the crystal's structure and ground state.", "Only estimates put some other structures of this formula higher, so one may still be lower. They rest partly on a stored DFT result in ABINIT's r²SCAN, shifted by a fit to the scale of our DFT code's r²SCAN, and partly on a structure that a learned potential relaxed, and DFT didn't.", "The ground state's bands, in r²SCAN, touch or overlap only slightly, and that functional can close a real gap."]}, "run_times": {"this_property": ["Choice of a supercell: 3 s on 16 vCPUs (AMD EPYC).", "Our DFT code, r²SCAN single point, 7 runs: from 20 s (4 atoms, 2,304 k-points) to 2.3 min (48 atoms, 192 k-points) on 16 vCPUs (AMD EPYC), summing to 9.4 min.", "Our DFT code, r²SCAN relaxation in a fixed cell, 6 runs (48 atoms, 3×3×3 k-mesh): from 38 s (4 steps) to 6.6 min (spin-polarised, 10 steps) on 16 vCPUs (AMD EPYC), summing to 13 min.", "Together these used 6.0 vCPU-hours.", "Its runs, timed or not, include those on the perfect crystal, but not any shared ones behind its elements' energies and its competing phases."]}}